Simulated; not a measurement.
{"formula": "Na2O", "space_group": "Fm-3m", "property": "relaxed structure and ground state", "method": {"name": "SCAN", "program": "VASP 6.6.1", "in_general": "The crystal is relaxed with density functional theory in VASP, a plane-wave PAW code, using SCAN, a meta-GGA functional, with spin. DFT starts from a learned potential's guess (PET-MAD or PET-OMat) where that lies near the starting structure, and from the starting structure too where the guess goes far. A few collinear magnetic orders are tried wherever a moment survives, and the relaxation keeps the starting symmetry unless such an order lowers it. All this is at 0 K, for perfectly ordered crystals, without zero-point energy, spin–orbit coupling, a Hubbard U or long-range dispersion forces. VASP gives the energies, forces and stresses, and our own optimiser moves the atoms and the cell, with the stress corrected for the finite cutoff."}, "structure": {"cell": {"a": 5.48}, "sites": [["Na", "8c", 0.25, 0.25, 0.25], ["O", "4a", 0, 0, 0]], "relaxed_in": "SCAN", "starting_structure": "a measured one from the Crystallography Open Database", "before_relaxation": {"space_group": "Fm-3m", "cell": {"a": 5.55}, "sites": [["Na", "8c", 0.25, 0.25, 0.25], ["O", "4a", 0, 0, 0]]}}, "values": {"volume_Å3_per_atom": 13.71, "density_g_per_cm3": 2.5, "formation_energy_eV_per_atom": -1.396, "band_gap_eV": 2.65, "least_direct_gap_eV": 2.66, "magnetic_order": "none"}, "measured": ["Measured at an unlisted temperature: a = 5.550 Å (Zintl et al., Zeitschrift für Elektrochemie und angewandte physikalische Chemie 40, 588, 1934; COD 1010876). Cells that old were often given in kX units, and so may be 0.2% too short. The relaxed volume is 3.7% smaller."], "notes_on_the_results": {"notes": ["Relaxed Na₂O: space group Fm-3m, 3 atoms in the primitive cell, 13.71 Å³ per atom, 2.50 g/cm³", "Neighbours: Na has 4 O at 2.37 Å [NaO₄ tetrahedron]. O has 8 Na at 2.37 Å [ONa₈ cube]. The shortest Na–Na distance is 2.74 Å.", "Formation energy: −1.396 eV per atom, from bcc Na (space group Im-3m) and O₂ molecules.", "Magnetism: no moments survive from a start with parallel spins.", "Band gap (SCAN): 2.65 eV, indirect, from a point near k = (0.27, 0.27, 0.03) to Γ. The least direct gap is 2.66 eV, at Γ. Here k is in the reciprocal axes of the conventional cell."]}, "run_times": {"this_calculation": ["VASP, SCAN single point, 2 runs (3 atoms): 23 s (8×8×8 k-mesh) and 24 s (5×5×5 k-mesh, spin-polarised, light settings) on 4 vCPUs (AMD EPYC).", "The learned potential PET-OMat, finite-difference Hessian to precondition DFT's relaxation (3 atoms): 12 s on 4 vCPUs (AMD EPYC).", "VASP, SCAN relaxation (3 atoms, 5×5×5 k-mesh, 3 steps): 51 s on 4 vCPUs (AMD EPYC).", "VASP, SCAN single point with band energies (3 atoms, 6×6×6 k-mesh, bands at 82 k-points): 64 s on 4 vCPUs (AMD EPYC).", "Together these used 12 vCPU-minutes."]}}